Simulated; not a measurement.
{"series": "RuCp(CO)* → Ru(CO)* + (Cp)* (Cp is cyclopentadienyl, C5H5), on the clean faces of conductors", "what_changes": "the face", "about": "These values are gathered from the members' own records, and the series may have further members that aren't given here. A pair of members is compared in the methods that have both. The methods disagree on it if two put it in opposite orders, each by more than any stated margin, and it's otherwise too close to tell if one is within that margin. Signs are counted likewise. A percentage is null where the mean size is within the margin. Agreement between methods doesn't show that they're right.", "quantities": [{"quantity": "the reaction's energy, in eV", "methods_and_checks": ["Plane-wave PAW DFT. rev-vdW-DF2 made the structures and vibrations, from starts that learned potentials proposed, and r²SCAN+rVV10, optB88-vdW and RPBE are single points on those structures. optB88-vdW is close kin to rev-vdW-DF2, so their agreement shows little, and RPBE has no dispersion, so it binds large fragments too weakly. A star marks what is adsorbed. Each fragment is alone in its cell on a clean face, where a film that grows is crowded and rough. Energies are electronic, with no zero-point energy unless they say so. Against 9 binding energies of H, O and small molecules on Ru, Rh and Ir, derived from measurements, the mean absolute error was 0.33 eV (29% of the mean size) in rev-vdW-DF2, 0.49 (43%) in r²SCAN+rVV10, 0.33 (29%) in optB88-vdW and 0.29 (25%) in RPBE. In rev-vdW-DF2, all of them were too strong. RPBE's error is mostly that of NH₃ and two alkanes, which it binds too weakly or not at all. In rev-vdW-DF2, 7 differences between them of over 0.2 eV (0.61 on average) were 25% off, and 100% had the right sign. So rev-vdW-DF2 missed our pass mark (0.2 eV and 25%, with differences under 50% off and 85% right in sign). Trends between faces are barely tested. No measured case had a halogen, a precursor or a large ligand, or was on Mo or a compound. In all 26 whole reactions that were checked against tabulated enthalpies (of metal halides, carbonyls and RuO₄), all four methods put the way from the gaseous precursor to the film too far uphill, by a mean 1.6 to 1.9 eV a molecule (47% to 57% of the mean size). Their spread doesn't show this error, and how it's shared among the steps is unknown."], "members": [{"member": "Ru(0001)", "rev-vdW-DF2": 0.11, "r²SCAN+rVV10": 0.13, "optB88-vdW": 0.17, "RPBE": 0.52}, {"member": "Ru(10-11)", "rev-vdW-DF2": -0.15, "r²SCAN+rVV10": -0.17, "optB88-vdW": 0.01, "RPBE": 0.43}, {"member": "Ru(10-15)", "note": "RuCp(CO)* has a ring that lies on the slab, and holds its Ru by only one carbon, so it's well on the way to splitting.", "rev-vdW-DF2": 0.17, "r²SCAN+rVV10": 0.2, "optB88-vdW": 0.21, "RPBE": 0.19}], "agreement": {"margin": 0.05, "all methods but RPBE": {"on_each_member's_sign": {"agree": 2, "disagree": 0, "too_close_to_tell": 1}, "on_each_pair's_order": {"agree": 2, "disagree": 0, "too_close_to_tell": 1}}, "all methods": {"on_each_member's_sign": {"agree": 2, "disagree": 1}, "on_each_pair's_order": {"agree": 1, "disagree": 2}}, "r²SCAN+rVV10 against rev-vdW-DF2": {"on_each_member's_sign": {"agree": 3, "disagree": 0}, "on_each_pair's_order": {"agree": 3, "disagree": 0}, "mean_difference": 0.01, "mean_absolute_difference_as_percent_of_the_mean_size": 16.3, "mean_absolute_difference_in_changes_between_members_as_percent_of_their_mean_size": 15.6}, "optB88-vdW against rev-vdW-DF2": {"on_each_member's_sign": {"agree": 2, "disagree": 0, "too_close_to_tell": 1}, "on_each_pair's_order": {"agree": 2, "disagree": 0, "too_close_to_tell": 1}, "mean_difference": 0.0867, "mean_absolute_difference_as_percent_of_the_mean_size": 60.5, "mean_absolute_difference_in_changes_between_members_as_percent_of_their_mean_size": 37.5}, "RPBE against rev-vdW-DF2": {"on_each_member's_sign": {"agree": 2, "disagree": 1}, "on_each_pair's_order": {"agree": 1, "disagree": 2}, "mean_difference": 0.337, "mean_absolute_difference_as_percent_of_the_mean_size": 234.9, "mean_absolute_difference_in_changes_between_members_as_percent_of_their_mean_size": 175.0}}}, {"quantity": "the barrier, as the rise from the reactants to the highest of them, the top and the products, in eV", "methods_and_checks": ["Plane-wave PAW DFT. rev-vdW-DF2 made the structures and vibrations, from starts that learned potentials proposed, and r²SCAN+rVV10, optB88-vdW and RPBE are single points on those structures. optB88-vdW is close kin to rev-vdW-DF2, so their agreement shows little, and RPBE has no dispersion, so it binds large fragments too weakly. A star marks what is adsorbed. Each fragment is alone in its cell on a clean face, where a film that grows is crowded and rough. Energies are electronic, with no zero-point energy unless they say so. Against 15 barriers of small molecules on Ru, Rh, Ir and NiAl, derived from measurements (three are those of functionals that match molecular beams, one of them RPBE), the mean absolute error was 0.41 eV (46% of the mean size) in rev-vdW-DF2, 0.50 (55%) in r²SCAN+rVV10, 0.35 (39%) in optB88-vdW and 0.16 (18%) in RPBE. On average rev-vdW-DF2 put the 7 from the gas 0.56 eV (77%) too low, the 5 splittings on the surface 0.29 eV (31%) too low and the 3 recombinations 0.28 eV (22%) too high. In rev-vdW-DF2, 29 differences between them of over 0.2 eV (0.87 on average) were 58% off, and 86% had the right sign. So rev-vdW-DF2 missed our pass mark (0.2 eV and 25%, with differences under 50% off and 85% right in sign). RPBE met it. Trends between faces are barely tested. No measured case had a halogen, a precursor or a large ligand, or was on Mo or a silicide. In all 26 whole reactions that were checked against tabulated enthalpies (of metal halides, carbonyls and RuO₄), all four methods put the way from the gaseous precursor to the film too far uphill, by a mean 1.6 to 1.9 eV a molecule (47% to 57% of the mean size). Their spread doesn't show this error, and how it's shared among the steps is unknown."], "members": [{"member": "Ru(0001)", "rev-vdW-DF2": 0.68, "r²SCAN+rVV10": 0.71, "optB88-vdW": 0.77, "RPBE": 1.39}, {"member": "Ru(10-11)", "rev-vdW-DF2": 1.09, "r²SCAN+rVV10": 1.2, "optB88-vdW": 1.09, "RPBE": 1.55}, {"member": "Ru(10-15)", "note": "RuCp(CO)* has a ring that lies on the slab, and holds its Ru by only one carbon, so it's well on the way to splitting.", "rev-vdW-DF2": 0.77, "r²SCAN+rVV10": 0.88, "optB88-vdW": 0.81, "RPBE": 0.93}], "agreement": {"margin": 0.05, "all methods but RPBE": {"on_each_member's_sign": {"agree": 3, "disagree": 0}, "on_each_pair's_order": {"agree": 2, "disagree": 0, "too_close_to_tell": 1}}, "all methods": {"on_each_member's_sign": {"agree": 3, "disagree": 0}, "on_each_pair's_order": {"agree": 2, "disagree": 1}}, "r²SCAN+rVV10 against rev-vdW-DF2": {"on_each_member's_sign": {"agree": 3, "disagree": 0}, "on_each_pair's_order": {"agree": 3, "disagree": 0}, "mean_difference": 0.0833, "mean_absolute_difference_as_percent_of_the_mean_size": 9.8, "mean_absolute_difference_in_changes_between_members_as_percent_of_their_mean_size": 19.5}, "optB88-vdW against rev-vdW-DF2": {"on_each_member's_sign": {"agree": 3, "disagree": 0}, "on_each_pair's_order": {"agree": 2, "disagree": 0, "too_close_to_tell": 1}, "mean_difference": 0.0433, "mean_absolute_difference_as_percent_of_the_mean_size": 5.1, "mean_absolute_difference_in_changes_between_members_as_percent_of_their_mean_size": 22.0}, "RPBE against rev-vdW-DF2": {"on_each_member's_sign": {"agree": 3, "disagree": 0}, "on_each_pair's_order": {"agree": 2, "disagree": 1}, "mean_difference": 0.443, "mean_absolute_difference_as_percent_of_the_mean_size": 52.4, "mean_absolute_difference_in_changes_between_members_as_percent_of_their_mean_size": 134.1}}}]}